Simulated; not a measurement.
{"formula": "BaPt3GeSi", "space_group": "Cmcm", "property": "band gap", "method": {"name": "HSE06, without phonons or spin–orbit coupling", "program": "dft", "known_error": "In our tests HSE06 closed several narrow gaps, of up to 0.3 eV, and an optical one of 0.75 eV. A zero can also be false where the real crystal has a lower symmetry."}, "structure": {"cell": {"a": 6.679, "b": 13.245, "c": 6.041}, "sites": [["Ba", "4c", 0, 0.2455, 0.25], ["Pt", "4c", 0, 0.7409, 0.25], ["Pt", "8e", 0.2194, 0, 0], ["Ge", "4c", 0, 0.5569, 0.25], ["Si", "4c", 0, 0.9155, 0.25]], "relaxed_in": "r²SCAN", "starting_structure": "a calculated one from the Alexandria database"}, "values": {"band_gap_eV": 0.0, "band_gap_with_spin_orbit_eV": null}, "ground_state": {"method": "r²SCAN", "program": "dft", "energy_above_hull_meV_per_atom": 78, "band_gap_eV": 0.0, "band_gap_with_spin_orbit_eV": 0.0, "magnetic_order": "none"}, "notes_on_the_results": {"notes": ["HSE06 with spin–orbit coupling wasn't run, since so plain a metal would have no gap with it either."]}, "run_times": {"this_property": ["HSE06 single point with band energies (12 atoms, 48 k-points, bands at 9 k-points): 34 s on 16 vCPUs (Intel Xeon)."]}}